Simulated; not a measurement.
{"formula": "ScNi2Al5", "space_group": "Immm", "property": "relaxed structure and formation energy", "method": {"name": "r²SCAN", "program": "dft", "known_error": "On alloys and other crystals with few anions or none in our tests, it missed measured formation enthalpies by 0.05 eV per atom and volumes by 1.5% on average. Its competing phases and elements may have used any of our builds. Put on one zero, their energies agreed within 0.13 meV per atom in nine of ten, but about one magnetic run in fifty ended in another state."}, "notes": ["A learned potential took the relaxation's first steps, and DFT finished it. No distortion of lower symmetry was looked for, except any that an order of spins or orbitals brings, so the crystal may be unstable against one.", "The hull is built from a list of measured and predicted phases of these elements, in the same method. Most of those were relaxed by a learned potential and then loosely by DFT, which in a few left the potential's cell as it was.", "In our tests the cohesive energies of 22 transition metals missed by 0.4 eV per atom on average, and a compound carries its elements' errors in proportion.", "The states at the Fermi level are averaged over about 0.1 eV.", "A label such as Al1 counts that element's sites, in the structure's order.", "The formation energy is relative to hcp Sc (ferromagnetic in r²SCAN, unlike the real metal; the moments lower that metal by about 40 meV per Sc atom), ferromagnetic fcc Ni and fcc Al."], "values": {"formation_energy_eV_per_atom": -0.509, "energy_above_hull_meV_per_atom": 92, "cohesive_energy_eV_per_atom": 4.42, "band_gap_eV": 0.0, "states_at_fermi_level_per_eV_per_atom": 0.29, "unenhanced_sommerfeld_coefficient_mJ_per_K2_per_mol_of_atoms": 0.69, "density_g_per_cm3": 3.98, "volume_Å3_per_atom": 15.49, "magnetic_order": "none", "dimensions_of_bonding": 3, "is_polar": false, "nearest_neighbours_Å": {"Ni–Al": 2.31, "Sc–Ni": 2.96}, "neighbours": {"Sc": "4 Ni at 2.96 Å and 14 Al (8 at 3.25, 4 at 3.41 and 2 at 3.56 Å)", "Ni": "7 Al (1 at 2.31, 2 at 2.36 and 4 at 2.49 Å) and 2 Sc at 2.96 Å", "Al1": "2 Ni at 2.31 Å (180° apart), 8 Al at 2.74 Å and 2 Sc at 3.56 Å", "Al2": "3 Ni (1 at 2.36 and 2 at 2.49 Å), 6 Al (3 at 2.69, 2 at 2.74 and 1 at 2.88 Å) and 3 Sc (2 at 3.25 and 1 at 3.41 Å)"}, "shortest_distances_of_other_pairs_Å": {"Sc–Sc": 3.8, "Ni–Ni": 3.8}, "lowest_mixture_of_other_formulas": [{"formula": "Ni2Al3", "space_group": "P-3m1", "share_of_atoms": 0.5, "formation_energy_eV_per_atom": -0.64, "structure_is_from": "the Materials Project"}, {"formula": "ScAl3", "space_group": "Pm-3m", "share_of_atoms": 0.3, "formation_energy_eV_per_atom": -0.481, "structure_is_from": "the Materials Project"}, {"formula": "ScNiAl2", "space_group": "Cmcm", "share_of_atoms": 0.2, "formation_energy_eV_per_atom": -0.686, "structure_is_from": "the Materials Project"}], "energy_above_that_mixture_meV_per_atom": 92}, "structure": {"cell": {"a": 3.801, "b": 7.126, "c": 9.151}, "sites": [["Sc", "2a", 0, 0, 0], ["Ni", "4j", 0.5, 0, 0.2473], ["Al", "2d", 0.5, 0, 0.5], ["Al", "8l", 0, 0.189, 0.3428]], "relaxed_in": "r²SCAN", "before_relaxation": {"source": "a calculated one from the Alexandria database", "space_group": "Immm", "cell": {"a": 3.799, "b": 7.224, "c": 9.212}, "sites": [["Sc", "2a", 0, 0, 0], ["Ni", "4j", 0.5, 0, 0.2452], ["Al", "2d", 0.5, 0, 0.5], ["Al", "8l", 0, 0.1896, 0.3439]]}}, "notes_on_the_results": {"notes": ["Another structure of this formula, one from Alexandria in space group I4/mmm, lies 60 meV per atom below the crystal. That structure has a formation energy of −0.569 eV per atom and 14.5 Å³ per atom, and is listed with 8 atoms in its primitive cell. On its own mesh of k-points, that structure's gap is zero in r²SCAN.", "No lower state came from starting with parallel or opposed spins."]}, "run_times": {"relaxation_and_ground_state": ["The learned potential PET-OMat, first guess at the structure, which DFT may not use (8 atoms): 9 s on 4 vCPUs (Intel Xeon).", "r²SCAN single point, 8 runs (8 atoms): from 9 s (288 k-points, light settings) to 22 s (864 k-points) on 4 vCPUs (Intel Xeon), summing to 1.8 min.", "r²SCAN single point, 4 runs (16 atoms, spin-polarised, light settings): from 11 s (144 k-points) to 13 s (160 k-points) on 16 vCPUs (Intel Xeon), summing to 46 s.", "r²SCAN relaxation (8 atoms, 288 k-points, 5 steps): 8 s on 16 vCPUs (Intel Xeon).", "r²SCAN single point with band energies (8 atoms, 360 k-points, bands at 286 k-points): 13 s on 16 vCPUs (Intel Xeon).", "Together these used 26 vCPU-minutes."]}}